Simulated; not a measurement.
{"formula": "Th3AmO8", "space_group": "R-3m", "property": "relaxed structure and formation energy", "method": {"name": "r²SCAN", "program": "dft", "known_error": "On compounds of Pa to Cm in our tests, with or without rVV10, it missed over 50 measured formation enthalpies by 0.07 to 0.08 eV per atom and 147 volumes by 2.2% on average."}, "notes": ["DFT took every step of the relaxation. No distortion of lower symmetry was looked for, except any that an order of spins or orbitals brings, so the crystal may be unstable against one.", "The values with spin–orbit coupling rest on a further run, with no atom moved and the spins started along c. All the others leave it out. With Pa to Cm we haven't tested the coupling's effect on the formation energy against measurement, and it can differ much between functionals and between programs.", "The hull is built from a list of measured and predicted phases of these elements, in the same method. Most of those were relaxed by a learned potential and then loosely by DFT, which in a few left the potential's cell as it was.", "In our tests the cohesive energies of Th to Cm missed by up to 1 eV per atom.", "The density takes Am's mass number as 243.", "A label such as Th1 counts that element's sites, in the structure's order.", "The formation energy is relative to fcc Th, distorted double hcp Am (antiferromagnetic in r²SCAN, unlike the real metal) and O₂ molecules.", "Nearly all the compounds of Am from which the hull is built are copies of like elements' compounds, so a missing competing phase is likelier than usual.", "A partly filled 5f shell has several states in r²SCAN, and a calculation can end in one that is up to 0.1 eV per atom above the lowest, with another gap and another ranking of the magnetic orders. In our tests against measurement, r²SCAN bound trivalent americium too weakly, by about 0.8 eV for each Am atom, and tetravalent by 0.4. So it can make americium divalent where it really isn't.", "The moments on americium are the spins alone, without the orbital moment, which opposes the spin and is usually as large or larger. The real moments on americium, and their order, may be quite different, or they may vanish.", "Its gap is called direct or indirect in the zone of the magnetic cell, which is twice as large as the crystal's primitive cell and folds its bands. r²SCAN puts the filled 5f levels of americium too high and the empty ones too low, so the real gap may be much wider than r²SCAN's, as it was by 1.5 to 2 eV in our tests of three dioxides.", "r²SCAN can choose the wrong magnetic order, or give one to a crystal that really has none."], "caution": "Some of these results are doubtful; see the notes after them.", "structure": {"cell": {"a": 3.945, "c": 38.091}, "sites": [["Th", "3a", 0, 0, 0], ["Th", "6c", 0, 0, 0.2479], ["Am", "3b", 0, 0, 0.5], ["O", "6c", 0, 0, 0.0641], ["O", "6c", 0, 0, 0.1857], ["O", "6c", 0, 0, 0.312], ["O", "6c", 0, 0, 0.4402]], "relaxed_in": "r²SCAN", "before_relaxation": {"source": "a guess, made by putting other elements into another crystal's structure, with its cell estimated from like compounds, by learned potentials and a fit to DFT's volumes", "space_group": "R-3m", "cell": {"a": 3.932, "c": 38.426}, "sites": [["Th", "3a", 0, 0, 0], ["Th", "6c", 0, 0, 0.2487], ["Am", "3b", 0, 0, 0.5], ["O", "6c", 0, 0, 0.0634], ["O", "6c", 0, 0, 0.1863], ["O", "6c", 0, 0, 0.3121], ["O", "6c", 0, 0, 0.4391]]}}, "values": {"formation_energy_eV_per_atom": -3.897, "energy_above_hull_meV_per_atom": 21, "cohesive_energy_eV_per_atom": 7.47, "band_gap_eV": 0.41, "gap_is_direct": false, "least_direct_gap_eV": 0.61, "density_g_per_cm3": 10.36, "volume_Å3_per_atom": 14.26, "magnetic_order": "antiferromagnetic", "kind_of_order_is_decided_in_this_method": true, "net_moment_μB_per_formula_unit": 0.0, "formation_energy_with_spin_orbit_eV_per_atom": -3.928, "band_gap_with_spin_orbit_eV": 0.37, "dimensions_of_bonding": 3, "is_polar": false, "nearest_neighbours_Å": {"Am–O": 2.28, "Th–O": 2.37}, "neighbours": {"Th1 and Th2": "8 O at 2.37 to 2.44 Å [ThO₈ cube]", "Am": "8 O (2 at 2.28 and 6 at 2.39 Å) [AmO₈ cube]", "O1 and O3": "4 Th at 2.42 to 2.44 Å", "O2": "1 Th at 2.37 Å and 3 Am at 2.39 Å", "O4": "1 Am at 2.28 Å and 3 Th at 2.42 Å"}, "shortest_distances_of_other_pairs_Å": {"Th–Am": 3.84, "Th–Th": 3.94, "Am–Am": 3.94}, "lowest_mixture_of_other_formulas": [{"formula": "ThO2", "space_group": "Fm-3m", "share_of_atoms": 0.75, "formation_energy_eV_per_atom": -4.194, "structure_is_from": "the Materials Project"}, {"formula": "AmO2", "space_group": "Fm-3m", "share_of_atoms": 0.25, "formation_energy_eV_per_atom": -3.092}], "energy_above_that_mixture_meV_per_atom": 21}, "notes_on_the_results": {"notes": ["Through its 8 O, Th1 shares edges with 12 Th. Through its 8 O, Th2 shares edges with 9 Th and 3 Am. Through its 8 O, Am shares edges with 6 Th and 6 Am.", "Another structure of this formula, one built by analogy in space group Cmmm, lies 5 meV per atom above the crystal, which counts as a tie, and has nearly the same volume.", "The relaxed crystal is itself among the listed phases, one built by analogy with a form of CeTh₃O₈.", "Thorium and americium have no stable isotopes, so this crystal is radioactive.", "Against the structure on which the magnetic orders were first compared, the lowest one's relaxation strains the crystal by up to 1.5% and shifts atoms by up to 0.04 Å.", "Spin–orbit coupling changes the gap by at most a third, and on average narrows the direct gaps by under a third of the least one, so the bands are taken not to be inverted by it."]}, "run_times": {"relaxation_and_ground_state": ["r²SCAN single point, 8 runs (12 atoms, spin-polarised): from 22 s (128 k-points, light settings) to 59 s (121 k-points, light settings) on 4 vCPUs (Intel Xeon), summing to 4.7 min.", "r²SCAN single point, 11 runs (spin-polarised): from 15 s (24 atoms, 100 k-points, light settings) to 7.8 min (48 atoms, 400 k-points, light settings) on 16 vCPUs (Intel Xeon), summing to 16 min.", "r²SCAN relaxation, 2 runs (spin-polarised): 28 s (12 atoms, 256 k-points, 6 steps) and 95 s (24 atoms, 60 k-points, 7 steps) on 16 vCPUs.", "r²SCAN single point with band energies, 3 runs (24 atoms, spin-polarised): from 24 s (120 k-points, bands at 29 k-points) to 43 s (49 k-points, bands at 11 k-points) on 16 vCPUs, summing to 1.8 min.", "r²SCAN+SOC single point with band energies, 2 runs (24 atoms, 49 k-points): 4.4 min (bands at 11 k-points) and 14 min (with a search for the band edges over many further k-points) on 16 vCPUs.", "Together these used 10 vCPU-hours."]}}